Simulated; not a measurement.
{"material": "amorphous C₅₆H₄₄ at 2.476 g/cm³", "family": "covalent amorphous films", "design": {"base": "C", "second": "H", "second_percent": 44, "third": null, "third_percent": 0, "fourth": null, "fourth_percent": 0, "packing": 103}, "nominal_atomic_percent": {"C": 56.0, "H": 44.0}, "method": "One cell of this glass, which learned potentials quenched from the melt and DFT then relaxed. One cell's values scatter about the glass's. Springs hindered gas molecules from forming while it was hot, and where there is Si they also hinder any O from bonding to C or H. The density is an input. So fast a quench leaves far more dangling bonds than a real film has, and the composition may really crystallise or unmix. VASP then calculated the cells in r²SCAN+rVV10 at one k-point, without spin. A learned potential proposes how the ions follow a strain or a field, and directions in which it slides are pinned. That can leave one cell's modulus a fifth too high. The moduli are Voigt's averages, an upper bound. Neighbours are counted within 0.4 Å of the sum of their covalent radii but not across four-membered rings, and their means are over the atoms other than hydrogen. The mean bond length averages each kind of bond's median, and leaves out bonds to hydrogen. The formation energy is from the elements' crystals and molecules, with no correction. The electrons' responses are plain r²SCAN's. The spectrum is of independent electrons on a finer mesh, with the empty bands raised by HSE06's shift. The index is at 633 nm, from ε∞ in a finite field, with that spectrum's dispersion.", "check_against_measurements": {"summary": "Against measurements on deposited films, at their measured densities, this method's mean error, and its root-mean-square error in a change, were: Young's modulus 15% high and 31% (9 cases, and 4 with no value); index 31% high and 76% (10 cases, and 7 with no value); dielectric constant κ 4% low and 23% (13 cases, and 1 with no value). Over amorphous materials of all sorts, they were 1% high and 2% for 50 bond lengths, and 1% high and 13% for 53 coordination numbers. The index did no better than predicting no change. No formation energy or thermal conductivity was compared.", "properties": {"Young's modulus": {"bar": "missed, with an error in a change of 31%, against a bar of 22% and 143% for predicting no change", "least_change_taken_as_resolved": "37%"}, "dielectric constant κ": {"bar": "missed, with an error in a change of 23%, against a bar of 15% and 40% for predicting no change", "least_change_taken_as_resolved": "27%"}, "mean bond length": {"bar": "missed, with an error in a change of 2.7% among films, against a bar of 2% and 22% for predicting no change", "least_change_taken_as_resolved": "4%"}, "mean coordination number": {"bar": "missed, with an error in a change of 13% (15% among films), against a bar of 10% and 69% for predicting no change", "least_change_taken_as_resolved": "17%"}}, "failed": {"refractive index": "an error in a change of 76%, against a bar of 3.5% and 18% for predicting no change"}}, "atoms_in_the_cell": {"C": 81, "H": 64}, "density_g_per_cm3": 2.476, "youngs_modulus_gpa": 419.278, "mean_coordination": 3.852, "mean_bond_length_angstrom": 1.5, "formation_energy_ev_per_atom": 0.215, "pressure_gpa": 32.322, "bulk_modulus_gpa": 280.107, "shear_modulus_gpa": 167.641, "failures": [], "structure_from_the_learned_potential": {"cubic_cell_side_angstrom": 8.861, "positions_angstrom": {"C": [[2.561, 0.67, 7.868], [3.611, 5.957, 6.658], [5.82, 5.213, 5.639], [2.554, 5.852, 5.486], [0.204, 6.416, 3.522], [5.435, 7.655, 6.075], [0.776, 7.625, 8.302], [3.037, 7.011, 7.593], [8.702, 1.941, 6.006], [3.753, 4.688, 7.488], [2.133, 0.488, 0.398], [6.08, 4.429, 1.562], [3.935, 7.531, 2.086], [4.865, 1.182, 6.206], [3.335, 3.546, 5.203], [7.698, 0.168, 7.566], [2.503, 3.73, 1.108], [5.185, 2.029, 3.937], [7.428, 3.119, 4.343], [1.351, 5.237, 8.061], [1.995, 1.843, 3.856], [1.352, 4.204, 3.747], [0.057, 4.973, 3.744], [5.405, 7.614, 2.269], [6.835, 6.416, 3.8], [6.73, 8.578, 8.583], [7.453, 1.426, 6.801], [4.613, 2.855, 2.85], [5.634, 3.813, 6.0], [5.699, 6.058, 7.86], [0.904, 6.659, 2.43], [4.721, 8.71, 6.917], [7.208, 5.793, 7.875], [4.381, 2.279, 7.12], [4.216, 3.6, 6.471], [5.558, 7.062, 3.655], [5.186, 4.219, 2.712], [0.88, 2.782, 3.746], [5.291, 0.01, 8.296], [3.248, 8.417, 7.121], [4.162, 1.28, 4.84], [6.132, 2.707, 4.998], [6.876, 5.467, 4.88], [3.386, 8.602, 2.958], [1.425, 5.636, 1.568], [5.477, 3.982, 0.293], [5.366, 8.126, 4.654], [7.005, 0.353, 1.056], [8.575, 2.151, 4.54], [7.948, 4.483, 4.776], [1.929, 8.546, 2.987], [1.584, 6.644, 7.546], [7.508, 2.184, 8.187], [1.341, 6.58, 6.044], [4.784, 5.082, 8.51], [3.245, 1.972, 7.998], [2.102, 4.56, 2.337], [1.326, 0.474, 4.028], [1.214, 7.925, 1.938], [8.07, 5.973, 0.263], [4.005, 8.736, 4.343], [1.434, 2.883, 0.501], [7.867, 8.557, 4.56], [0.47, 5.167, 0.423], [0.16, 3.718, 0.549], [2.153, 4.442, 5.089], [0.044, 8.46, 7.466], [2.541, 4.338, 8.305], [2.119, 2.961, 8.023], [1.374, 8.159, 0.631], [1.132, 1.506, 0.836], [5.09, 6.243, 6.409], [2.934, 2.11, 4.975], [7.04, 1.779, 0.697], [6.491, 0.297, 4.596], [8.276, 3.253, 8.263], [8.724, 0.75, 3.944], [6.174, 1.032, 3.334], [6.299, 1.392, 5.775], [7.943, 7.363, 3.664], [5.881, 0.184, 2.089]], "H": [[3.991, 3.903, 4.432], [0.805, 4.791, 7.242], [6.033, 2.125, 0.835], [5.48, 6.963, 8.358], [0.874, 1.333, 1.86], [5.06, 0.682, 1.587], [0.404, 6.083, 5.843], [6.965, 5.777, 2.931], [4.708, 8.27, 0.109], [5.662, 4.497, 3.632], [5.928, 6.995, 1.55], [3.585, 7.686, 1.083], [3.662, 1.967, 0.14], [7.061, 4.027, 1.723], [7.845, 7.785, 2.67], [4.77, 6.334, 3.831], [8.574, 3.754, 7.381], [0.464, 2.674, 2.752], [2.921, 6.369, 4.599], [8.575, 3.543, 1.513], [1.268, 7.536, 5.562], [2.987, 5.037, 2.715], [0.549, 8.628, 6.542], [6.491, 7.719, 6.325], [7.601, 2.33, 1.428], [0.132, 2.884, 6.389], [4.404, 4.946, 2.587], [6.28, 3.616, 6.85], [3.422, 6.88, 8.59], [6.984, 1.645, 2.998], [6.883, 7.54, 8.723], [3.337, 8.155, 4.944], [0.691, 1.321, 6.196], [7.26, 3.242, 3.281], [0.256, 1.248, 0.266], [8.427, 4.4, 5.747], [8.184, 8.266, 5.54], [1.598, 0.127, 5.025], [4.743, 2.296, 1.933], [8.443, 4.645, 2.809], [4.799, 3.167, 0.446], [5.097, 1.009, 8.631], [1.429, 4.112, 5.825], [3.638, 0.677, 2.446], [7.593, 6.128, 1.211], [7.964, 8.854, 1.409], [3.561, 2.95, 2.964], [5.225, 2.419, 7.769], [3.009, 0.544, 1.02], [2.513, 1.852, 2.913], [8.486, 0.779, 2.888], [2.756, 8.46, 6.171], [2.411, 1.795, 5.868], [1.659, 0.877, 7.32], [2.237, 6.09, 1.015], [3.409, 3.194, 1.213], [1.526, 2.839, 7.14], [6.235, 3.652, 8.49], [7.344, 4.809, 7.481], [8.556, 6.985, 0.065], [6.186, 5.489, 1.475], [7.655, 6.427, 7.107], [4.245, 5.598, 0.445], [3.561, 6.57, 2.406]]}}, "structure_relaxed_by_dft": {"cubic_cell_side_angstrom": 8.861, "positions_angstrom": {"C": [[2.558, 0.682, 7.877], [3.626, 5.954, 6.658], [5.833, 5.209, 5.639], [2.568, 5.842, 5.477], [0.201, 6.407, 3.508], [5.439, 7.656, 6.07], [0.816, 7.64, 8.257], [3.044, 7.008, 7.58], [8.69, 1.95, 5.998], [3.767, 4.691, 7.5], [2.088, 0.502, 0.4], [6.062, 4.426, 1.579], [3.951, 7.548, 2.072], [4.866, 1.178, 6.21], [3.333, 3.539, 5.22], [7.718, 0.171, 7.55], [2.511, 3.743, 1.126], [5.169, 2.03, 3.936], [7.416, 3.118, 4.334], [1.36, 5.241, 8.059], [1.997, 1.842, 3.848], [1.356, 4.201, 3.751], [0.052, 4.953, 3.73], [5.422, 7.618, 2.256], [6.833, 6.415, 3.81], [6.742, 8.592, 8.577], [7.454, 1.438, 6.794], [4.587, 2.853, 2.853], [5.65, 3.81, 6.012], [5.723, 6.046, 7.855], [0.905, 6.65, 2.423], [4.722, 8.707, 6.915], [7.234, 5.799, 7.894], [4.394, 2.275, 7.135], [4.229, 3.6, 6.488], [5.556, 7.061, 3.65], [5.137, 4.22, 2.699], [0.882, 2.778, 3.74], [5.298, 8.859, 8.292], [3.252, 8.42, 7.124], [4.151, 1.27, 4.851], [6.127, 2.704, 4.994], [6.898, 5.48, 4.905], [3.419, 8.639, 2.936], [1.448, 5.638, 1.574], [5.479, 3.978, 0.3], [5.365, 8.122, 4.649], [7.017, 0.364, 1.044], [8.575, 2.155, 4.526], [7.947, 4.477, 4.773], [1.956, 8.561, 2.963], [1.595, 6.635, 7.524], [7.503, 2.207, 8.172], [1.351, 6.577, 6.021], [4.794, 5.085, 8.52], [3.258, 1.973, 8.025], [2.112, 4.568, 2.368], [1.329, 0.475, 4.011], [1.244, 7.914, 1.931], [8.077, 5.983, 0.318], [4.0, 8.724, 4.341], [1.437, 2.896, 0.512], [7.862, 8.55, 4.538], [0.495, 5.183, 0.422], [0.172, 3.733, 0.553], [2.149, 4.434, 5.097], [0.064, 8.46, 7.431], [2.555, 4.343, 8.324], [2.132, 2.965, 8.038], [1.349, 8.151, 0.618], [1.107, 1.525, 0.837], [5.1, 6.24, 6.405], [2.929, 2.106, 4.984], [7.026, 1.793, 0.678], [6.486, 0.296, 4.582], [8.29, 3.258, 8.268], [8.716, 0.749, 3.926], [6.161, 1.038, 3.325], [6.299, 1.393, 5.77], [7.933, 7.363, 3.635], [5.895, 0.192, 2.074]], "H": [[3.982, 3.911, 4.448], [0.815, 4.781, 7.248], [6.017, 2.126, 0.816], [5.496, 6.961, 8.336], [0.854, 1.343, 1.86], [5.078, 0.692, 1.566], [0.409, 6.085, 5.813], [6.935, 5.738, 2.969], [4.735, 8.235, 0.102], [5.559, 4.546, 3.631], [5.958, 7.004, 1.538], [3.59, 7.704, 1.071], [3.676, 1.952, 0.168], [7.045, 4.031, 1.754], [7.812, 7.765, 2.637], [4.769, 6.327, 3.822], [8.626, 3.73, 7.383], [0.472, 2.677, 2.742], [2.953, 6.338, 4.583], [8.585, 3.56, 1.518], [1.278, 7.531, 5.539], [2.98, 5.068, 2.77], [0.545, 8.623, 6.481], [6.5, 7.732, 6.33], [7.593, 2.341, 1.408], [0.124, 2.898, 6.365], [4.342, 4.912, 2.482], [6.308, 3.603, 6.854], [3.411, 6.877, 8.586], [6.964, 1.661, 2.996], [6.899, 7.553, 8.692], [3.32, 8.121, 4.91], [0.669, 1.317, 6.203], [7.236, 3.252, 3.274], [0.237, 1.297, 0.247], [8.422, 4.388, 5.747], [8.175, 8.255, 5.52], [1.578, 0.131, 5.015], [4.681, 2.29, 1.927], [8.451, 4.593, 2.807], [4.796, 3.171, 0.463], [5.078, 0.986, 8.642], [1.415, 4.111, 5.83], [3.718, 0.711, 2.469], [7.572, 5.861, 1.254], [7.988, 0.021, 1.381], [3.543, 2.977, 2.998], [5.245, 2.412, 7.774], [2.962, 0.514, 1.031], [2.503, 1.852, 2.9], [8.473, 0.777, 2.871], [2.759, 8.47, 6.173], [2.39, 1.801, 5.874], [1.676, 0.905, 7.302], [2.275, 6.088, 1.041], [3.408, 3.195, 1.247], [1.552, 2.841, 7.142], [6.248, 3.649, 8.505], [7.393, 4.816, 7.496], [8.382, 7.023, 0.361], [6.141, 5.487, 1.49], [7.684, 6.459, 7.145], [4.254, 5.606, 0.456], [3.565, 6.59, 2.394]]}}, "run_times": ["melt and quenches on learned NEPs in LAMMPS, and an anneal on PET-MAD-S 1.6, 6 runs (145 to 146 atoms): 8,382 to 11,953 s each on 4 vCPUs (AMD EPYC).", "r²SCAN+rVV10 relaxation in VASP, 6 runs (145 to 146 atoms): 298 to 748 s each on 16 vCPUs (AMD EPYC, Intel Xeon).", "r²SCAN response to a field in VASP, 2 runs (145 to 146 atoms): 706 to 1,616 s each on 16 vCPUs (AMD EPYC).", "r²SCAN+rVV10 force constants in VASP, 2 runs (145 to 146 atoms): 509 to 1,558 s each on 16 vCPUs (AMD EPYC, Intel Xeon).", "r²SCAN+rVV10 elastic constants in VASP, 6 runs (145 to 146 atoms): 541 to 1,722 s each on 16 vCPUs (AMD EPYC, Intel Xeon).", "HSE06 levels in VASP, 4 runs (145 to 146 atoms): 70 to 823 s each on 16 vCPUs (AMD EPYC).", "r²SCAN optical spectrum in VASP, 4 runs (145 to 146 atoms): 445 to 748 s each on 16 vCPUs (AMD EPYC, Intel Xeon).", "r²SCAN response to a field in VASP, with no result, 2 runs: 76 to 250 s each on 16 vCPUs (AMD EPYC)."]}